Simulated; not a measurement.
{"formula": "Ta2Nb", "space_group": "P-3m1", "property": "electric field gradients and quadrupole couplings", "method": {"name": "r²SCAN", "program": "dft", "known_error": "In our tests on 74 crystals, 83 quadrupole couplings of various elements lay typically 10% from the measured ones, and within 25% four times in five, though small ones can be far off."}, "notes": ["The gradients are for atoms at rest. Vzz is the tensor's principal value of largest size. A coupling is the size of eQVzz/h, for the isotope's tabulated quadrupole moment Q (Stone, IAEA, INDC(NDS)-0833, 2021).", "Spin–orbit coupling is left out, which can move the gradients at and beside Ta. In our tests it moved some heavy elements' by next to nothing, and Bi's in Bi₂Se₃ by over half."], "caution": "Some of these results are doubtful; see the notes after them.", "structure": {"cell": {"a": 4.67, "c": 2.866}, "sites": [["Ta", "2d", "1/3", "2/3", 0.3097], ["Nb", "1a", 0, 0, 0]], "relaxed_in": "r²SCAN", "starting_structure": "a calculated one from the Open Quantum Materials Database"}, "values": {"sites": {"Ta": {"Vzz_1e21_V_per_m2": -1.81, "asymmetry": 0.0, "isotope": "181Ta", "quadrupole_coupling_size_MHz": 138, "highest_NQR_line_MHz": 29.7}, "Nb": {"Vzz_1e21_V_per_m2": 1.12, "asymmetry": 0.0, "Vzz_axis": "along c (towards a neighbouring Nb)", "isotope": "93Nb", "quadrupole_coupling_size_MHz": 8.7, "highest_NQR_line_MHz": 1.45}}}, "ground_state": {"method": "r²SCAN", "program": "dft", "energy_above_hull_meV_per_atom": 0, "magnetic_order": "none"}, "notes_on_the_results": {"notes": ["By Löwdin's projections, Nb's d orbitals hold 4.45 electrons, and dxy + dx²−y² − (dxz + dyz)/2 − dz² is +0.04, with z along the axis of Vzz. These counts move charge from anions to cations, so they compare only between sites with like neighbours, and to about 0.03 electron. A positive imbalance makes Vzz more positive, but uneven p orbitals, which aren't counted, often outweigh it.", "At Ta, a coarser mesh of k-points may change the gradient by up to a quarter, or by 0.04 × 10²¹ V/m² where it is small."]}, "run_times": {"this_property": ["r²SCAN single point with electric field gradients (3 atoms, 18,432 k-points): 13 s on 16 vCPUs (AMD EPYC).", "r²SCAN single point with electric field gradients (3 atoms, 8,400 k-points): 18 s on 4 vCPUs (AMD EPYC).", "r²SCAN single point (3 atoms, 4,508 k-points): 12 s on 4 vCPUs (AMD EPYC).", "Together these used 5.5 vCPU-minutes."]}}